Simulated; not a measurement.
{"formula": "BaAg4Cu3F12", "space_group": "Im-3", "property": "relaxed structure and formation energy", "method": {"name": "r²SCAN+U (U = 3 eV on Cu)", "program": "dft", "known_error": "On oxides, oxysalts and halides of mono- and divalent Cu in our tests, each left out of the fit of its elements' energies, it missed measured formation enthalpies by 0.02 eV per atom on average. Its competing phases and elements may have used any of our builds. Put on one zero, their energies agreed within 0.13 meV per atom in nine of ten, but about one magnetic run in fifty ended in another state."}, "notes": ["A learned potential took the relaxation's first steps, and DFT finished it. No distortion of lower symmetry was looked for, except any that an order of spins or orbitals brings, so the crystal may be unstable against one.", "The hull is built from a list of measured and predicted phases of these elements, in the same method. Most of those were relaxed by a learned potential and then loosely by DFT, which in a few left the potential's cell as it was.", "The energies of the metals with a U, and of O₂, F₂ and Cl₂, each have a shift that is fitted to measured formation enthalpies.", "The formation energy is relative to fcc Ag, bcc Ba, Cu's fitted energy and F₂'s fitted energy.", "Our list of phases has no other structure of this formula, so none was compared.", "In our tests on five chlorides and bromides, the gap in r²SCAN with a U was up to 1.5 eV too narrow. We have tested no fluoride, whose gap may be several eV too narrow.", "r²SCAN+U can choose the wrong magnetic order, or give one to a crystal that really has none.", "Where Cu is beyond divalent, the gap and the moments can be false: r²SCAN with a U gave both to LaCuO₃, whose films are paramagnetic metals (Wang et al., arXiv:2504.07369, 2025)."], "caution": "Some of these results are doubtful; see the notes after them.", "structure": {"cell": {"a": 8.427}, "sites": [["Ag", "8c", 0.25, 0.25, 0.25], ["Ba", "2a", 0, 0, 0], ["Cu", "6b", 0, 0.5, 0.5], ["F", "24g", 0, 0.1497, 0.332]], "relaxed_in": "r²SCAN+U (U = 3 eV on Cu)", "before_relaxation": {"source": "a calculated one from the Alexandria database", "space_group": "Im-3", "cell": {"a": 8.552}, "sites": [["Ag", "8c", 0.25, 0.25, 0.25], ["Ba", "2a", 0, 0, 0], ["Cu", "6b", 0, 0.5, 0.5], ["F", "24g", 0, 0.1488, 0.3297]]}}, "values": {"formation_energy_eV_per_atom": -1.862, "energy_above_hull_meV_per_atom": 102, "band_gap_eV": 1.3, "gap_is_direct": false, "least_direct_gap_eV": 1.34, "density_g_per_cm3": 5.48, "volume_Å3_per_atom": 14.96, "magnetic_order": "ferromagnetic", "kind_of_order_is_decided_in_this_method": false, "net_moment_μB_per_formula_unit": 3.0, "dimensions_of_bonding": 3, "is_polar": false, "nearest_neighbours_Å": {"Cu–F": 1.9, "Ag–F": 2.37, "Ba–F": 3.07}, "neighbours": {"Ag": "6 F at 2.37 Å [AgF₆ octahedron]", "Ba": "12 F at 3.07 Å [distorted BaF₁₂ icosahedron]", "Cu": "4 F at 1.90 Å [CuF₄ square, angles 83 to 97°]", "F": "1 Cu at 1.90 Å, 2 Ag at 2.37 Å and 1 Ba at 3.07 Å"}, "shortest_distances_of_other_pairs_Å": {"Ag–Ba": 3.65, "Ag–Cu": 3.65}, "lowest_mixture_of_other_formulas": [{"formula": "Ag2CuF4", "space_group": "P2_1/c", "share_of_atoms": 0.7, "formation_energy_eV_per_atom": -1.491, "structure_is_from": "our own calculations"}, {"formula": "BaCuF4", "space_group": "Cmc2_1", "share_of_atoms": 0.3, "formation_energy_eV_per_atom": -3.07, "structure_is_from": "the Materials Project"}], "energy_above_that_mixture_meV_per_atom": 102}, "notes_on_the_results": {"notes": ["Another state ties with parallel spins, which are shown by convention.", "The lowest orders that were compared lie within 1 meV per magnetic atom of each other, so in this method the crystal would order only below about 10 K, if at all, unless other pairs of spins couple more strongly.", "Through its 6 F, Ag shares faces with 2 Ba, and corners with 6 Ag (Ag–F–Ag 125°) and 6 Cu. Through its 12 F, Ba shares faces with 8 Ag, and edges with 6 Cu. Through its 4 F, Cu shares edges with 2 Ba, and corners with 8 Ag.", "The magnetic order is undecided, since the lowest states are too close to rank with confidence.", "The gap depends on the order: in r²SCAN+U and on the same k-points, another state, with opposed spins and no net moment, has a gap that is 0.09 eV wider.", "Occupations of the d shells' natural orbitals, out of 1 for each spin, with U = 3 eV on Cu: Cu, majority 1.00 × 2, 0.99 × 2, 0.98 and minority 1.00 × 2, 0.99, 0.98, 0.27.", "The electrons with a U may settle in several states, and this is the lowest that a search found in this cell.", "The band gap is indirect, from Γ to H. Both edges of the gap belong to the minority spin. The least direct gap within one spin lies at H."]}, "run_times": {"relaxation_and_ground_state": ["The learned potential PET-MAD, first guess at the structure, which DFT may not use (20 atoms): 14 s on 4 vCPUs (AMD EPYC).", "r²SCAN+U single point, 9 runs: from 11 s (20 atoms, 3×3×3 k-mesh, spin-polarised, light settings) to 47 s (40 atoms, 16 k-points, spin-polarised, light settings) on 4 vCPUs (AMD EPYC), summing to 3.4 min.", "r²SCAN+U single point, 4 runs (spin-polarised): from 16 s (20 atoms, 6×6×6 k-mesh) to 40 s (40 atoms, 108 k-points) on 16 vCPUs (AMD EPYC), summing to 1.8 min.", "r²SCAN+U search for the lowest filling of the orbitals, 2 runs (20 atoms, 2×2×2 k-mesh, spin-polarised, light settings): 13 to 18 s each on 4 vCPUs (AMD EPYC).", "r²SCAN+U relaxation (20 atoms, 32 k-points, spin-polarised, 6 steps): 14 s on 16 vCPUs (AMD EPYC).", "r²SCAN+U single point with band energies, 2 runs (20 atoms, 6×6×6 k-mesh, spin-polarised): 12 s (bands at 4 k-points) and 18 s (bands at 21 k-points) on 16 vCPUs (AMD EPYC).", "Together these used 56 vCPU-minutes."]}}